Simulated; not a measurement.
{"formula": "LaAgAl", "space_group": "C2/m", "property": "plasma frequency and Fermi velocity", "method": {"name": "r²SCAN", "program": "The DFT code and BoltzTraP2 26.3.1", "known_error": "In our tests on 28 metals, its plasma frequencies missed the measured ones by 13% in the median and were mostly too high, most of all in the magnets Fe and FeSn, at 1.7 and 2.6 times the measured."}, "notes": ["BoltzTraP2 interpolated the bands from 1020 irreducible k-points. The sums over the Fermi surface are at 300 K, without spin–orbit coupling. The plasma frequency is Drude's, unscreened. All electrons are taken to have one mean free path λ, which isn't calculated. Correlations that make electrons heavier are left out."], "caution": "The crystal's structure or ground state is in some doubt; see the notes after the results.", "values": {"plasma_frequency_eV": 3.27, "rms_fermi_velocity_1e5_m_per_s": 3.89, "resistivity_times_mean_free_path_1e-16_ohm_m2": 19.3, "lowest_plasma_frequency_eV": 2.56, "highest_plasma_frequency_eV": 3.7, "resistivity_times_mean_free_path_along_best_axis_1e-16_ohm_m2": 14.8, "resistivity_times_mean_free_path_along_worst_axis_1e-16_ohm_m2": 29.3}, "structure": {"cell": {"a": 10.722, "b": 4.739, "c": 7.736, "beta": 131.96}, "sites": [["La", "4i", 0.0387, 0, 0.2992], ["Ag", "4i", 0.324, 0, 0.2672], ["Al", "4i", 0.3416, 0, 0.8959]], "relaxed_in": "r²SCAN", "starting_structure": "a calculated one from the Alexandria database"}, "ground_state": {"method": "r²SCAN", "program": "dft", "energy_above_hull_meV_per_atom": 31, "magnetic_order": "none"}, "notes_on_the_results": {"notes": ["The plasma frequency is 3.70 eV at 10° from a, 3.43 along b and 2.56 at 10° from the normal to the ab plane, with a root mean square of 3.27. On their own k-mesh, these sums have 0.66 states per eV and atom at the Fermi level.", "The resistivity times λ is 14.8 × 10⁻¹⁶ Ω m² at 6° from a, 18.5 along b and 29.3 at 6° from the normal to the ab plane, with a harmonic mean of 19.3.", "The remaining notes are on the crystal's structure and ground state.", "The crystal lies 31 meV per atom above another structure of this formula, one built by analogy with a form of LaAuAl, in space group Imm2."]}, "run_times": {"this_property": ["r²SCAN single point with band energies (6 atoms, 320 k-points, bands at 143 k-points): 18 s on 4 vCPUs (Intel Xeon).", "r²SCAN single point with band energies, 4 runs (6 atoms, 320 k-points): from 11 s (bands at 390 k-points) to 29 s (bands at 320 k-points) on 16 vCPUs (Intel Xeon), summing to 73 s.", "BoltzTraP2, band interpolation and Boltzmann transport, 3 runs (6 atoms, 5 bands): from 4 s (143 irreducible k-points) to 8 s (1,020 irreducible k-points) on 4 vCPUs (AMD EPYC), summing to 16 s.", "Together these used 22 vCPU-minutes."]}}